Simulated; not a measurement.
{"subject": "A step of wet etching: the Si–N bond of Si(NHSiH₃)₂(OH)–NHSiH₃, attacked in water by water, helped by acetic acid, with 3 further water molecules", "context": "The cluster is a free molecule that stands for one site of silicon nitride, with no lattice to hold it. The etchant is met in etchants and developers with acetic acid. Clusters and etchants are crossed systematically, so this needn't be a workable etch, and one step's rate isn't a film's etch rate.", "cluster_smiles": "O[Si:1](N[SiH3])(N[SiH3])[NH:2][SiH3]", "etchant_smiles": "[OH2:3].CC(O)=O", "numbered_atoms": "1 is the centre, 2 leaves it, and 3 or an atom like it attacks. Protons on N, O, S and halogens are free to move, so the names are of the starting forms.", "total_charge": 0, "method": {"search": "A learned potential (OrbMol-v2), with a correction for the solvent that we fitted to DFT, searched at random for the complexes, intermediates and saddles, with protons passing directly or by way of the other molecules. It kept only paths on which the named etchant breaks the named bond, though a water may bind the centre too, and which leave the cluster's other bonds whole. So an attack by another of the molecules, on another bond or on a capping group may be faster. Most of that search ran on a quicker network that we taught to copy the potential, which then refined the lowest. All structures are closed shells, so no path by way of radicals, or of the solid's own electrons and holes, was searched.", "structures_and_vibrations": "B3LYP-D4 in PySCF, in a C-PCM continuum of water with SMD's radii (but at least 2 Å for metals), then converged the lowest candidates, followed each saddle downhill to both its ends by relaxations in short steps, and gave the vibrations, by differences of its forces. Its basis is def2-SVP on H to F, and def2-TZVP on heavier atoms without the main groups' f functions, with diffuse functions on N, chalcogens and halogens. Every structure, vibration and energy here is from DFT or beyond. ", "energies": "Final energies are single points by PySCF, in the def2-TZVPD basis with density fitting, in SMD's continuum of water at 25 °C, with SMD18's radii for Br and I and at least 2 Å for each metal. Elements past Kr have def2's scalar-relativistic core potentials, and there is no other relativity, no spin–orbit coupling and no counterpoise correction. The second continuum is C-PCM, with 1.2 times the van der Waals radii (1.32 Å for H, and at least 2.4 Å for metals) and no surface tensions. The values in a vacuum are on the same structures. There most ions with two or more negative charges don't bind their last electrons, which only the basis holds in. CCSD(T) is a composite estimate of its basis limit in a vacuum, with ωB97M-V's solvation energy added: Hartree–Fock in quadruple zeta, MP2's correlation extrapolated from triple and quadruple zeta (both by PySCF), and Psi4's DLPNO-CCSD(T) less its local MP2 in triple zeta, with its normal cut-offs, but for a tight one on pairs and looser ones on triples. The bases are jun-cc-pV(n+d)Z for H, B to F and Al to Cl, cc-pwCVnZ for the d block, and aug-cc-pwCVnZ less its highest diffuse shell for the heavier p block, with core potentials from Cu on. The d block's outer cores and the heavier p block's d shells are correlated, and other cores are frozen. On 14 small reactions of ours, the local approximation was 0.014 eV (0.6% of their mean size) from canonical CCSD(T) on average, and at most 0.04 eV (3%), and bound every complex a little too weakly.", "charges_and_bond_orders": "Charges, Wiberg's bond orders (both in intrinsic atomic orbitals) and frontier levels are ωB97M-V's in SMD. Atoms are numbered by their lines in that point's own structure, and angles are in degrees.", "free_energies": "A free energy adds to each method's energy the zero-point and thermal terms of a rigid rotor and harmonic oscillator, with Grimme's free-rotor entropy for soft modes, at 1 mol/L. Each state is the lowest arrangement that was found for it, with no symmetry number or entropy of conformers, so values are for one bond. Changes of conformer and of hydrogen bonds, the moves of protons away from an intermediate's centre or within the reactants' and products' complexes, and a metal's uptake of water are all taken to be fast.", "barriers_and_rates": "The barrier is the largest rise in free energy along the path, from the separate reactants, their complex, or any intermediate that is reached before that rise's top. B3LYP-D4, with estimated thermal terms, judges which minima off the path are so reached. But where such a minimum seemed deep enough to raise the barrier, and its way in lay within about 30 kJ/mol of that top, ωB97M-V at 25 °C settles it for all methods. Every method's barrier is along the path that is lowest by ωB97M-V, which needn't be its own lowest. Rates are Eyring's, with no tunnelling or recrossing. The continuum is that of pure water at 25 °C at every temperature, which is a rough stand-in for a hot or concentrated bath, and its own entropy is counted in the energy. Bringing molecules together costs a gas's entropy here, so a barrier from the separate reactants probably grows too fast with temperature, by roughly 15 kJ/mol in 100 K, and these rates give no reliable activation energy."}, "known_errors": "These calculations missed their check against measurements, in every method. On 31 measured rates of molecules in water, ωB97M-V's barriers are 13 kJ/mol (17%) off on average, which is over a hundredfold in rate. It orders 49 of 53 clearly different pairs of molecules' rates rightly, but its differences are about as far off as the measured ones are large. Against 19 etch rates of Si, Ge and their compounds, each taken as one site's barrier, it's 27 kJ/mol (30%) off, and orders only 16 of 21 clear pairs rightly, so it doesn't predict selectivities. Its 22 activation energies are 30 kJ/mol (51%) too low on average. No molecule tested an oxidation, fluoride's attack on Si, or any bond of Si or Ge but Si–O, and nothing tested HfO₂, ZrO₂, a low-k film or any III–V compound but AlN. For Si–N bonds, ωB97M-V's barriers are 38 kJ/mol (40%) too low on average against six etch rates of silicon nitride, and they wrongly make it faster than silica in dilute HF. Water's own path also runs in such a bath, so a barrier above water's doesn't mean that this etchant slows the step. In our own tests, three new searches in place of the one, with an earlier and less thorough way of following them up, moved 102 barriers by 4 kJ/mol (6%) on average, 13 of them by over 10, and by at most 26. Converging and vibrating the structures again in a triple-zeta basis on every atom moved 21 smaller cases' barriers by 1.2 kJ/mol (1.4%) on average, and by at most 4. The forces leave out the grid's response. Adding it, on a finer grid, moved 34 structures' free energies by 0.3 kJ/mol on average (0.4% of a typical barrier), and by at most 3.", "separate_reactants": {"about": "The zero of every level is the cluster alone at 1 mol/L, and the etchant together with its waters at 1 mol/L, each in the continuum. The etchant's waters are arranged as in a further search, for forms with fewer hydrogen bonds, whose softer vibrations lower the free energy. ", "cluster": {"centre": "Si2", "centre's_charge": 1.81, "centre's_neighbours": [{"atoms": "Si2–N7", "group": "NH(Si), which leaves", "length_ang": 1.717, "bond_order": 0.75, "charge": -1.2, "hydrogen_bonds_accepted": 0}, {"atoms": "Si2–O1", "group": "OH", "length_ang": 1.654, "bond_order": 0.74, "charge": -0.91, "hydrogen_bonds_accepted": 0, "angle_from_the_leaving_atom": 113}, {"atoms": "Si2–N3", "group": "NH(Si)", "length_ang": 1.715, "bond_order": 0.76, "charge": -1.2, "hydrogen_bonds_accepted": 0, "angle_from_the_leaving_atom": 108}, {"atoms": "Si2–N5", "group": "NH(Si)", "length_ang": 1.712, "bond_order": 0.77, "charge": -1.2, "hydrogen_bonds_accepted": 0, "angle_from_the_leaving_atom": 109}], "highest_filled_eV": -9.811, "lowest_empty_eV": 0.802}, "etchant_with_its_waters": {"molecules": "C₂H₄O₂ + 4 H₂O", "highest_filled_eV": -10.804, "imaginary_modes_counted_as_real_per_cm": ["11i"]}}, "mechanism": "associative: the centre takes a new group, and the bond breaks afterwards", "lowest_path_found": [{"point": "the reactants' complex", "molecules": "Si₄H₁₃N₃O + C₂H₄O₂ + 4 H₂O", "free_energy_at_25_C_kJ_per_mol": {"ωB97M-V": 24.2, "PBE0-D3(BJ)": 20.5, "r²SCAN-D4": 19.2, "LC-ωPBE-D3(BJ)": 26.0, "ωB97M-V in C-PCM": 23.6}, "energy_without_thermal_terms_by_ωB97M-V_kJ_per_mol": -46.9, "centre": "Si2", "centre's_charge": 1.79, "centre's_neighbours": [{"atoms": "Si2–N7", "group": "NH(Si), which leaves", "length_ang": 1.714, "bond_order": 0.77, "charge": -1.19, "hydrogen_bonds_accepted": 0}, {"atoms": "Si2–O1", "group": "OH", "length_ang": 1.657, "bond_order": 0.72, "charge": -0.89, "hydrogen_bonds_accepted": 1, "angle_from_the_leaving_atom": 106}, {"atoms": "Si2–N3", "group": "NH(Si)", "length_ang": 1.72, "bond_order": 0.75, "charge": -1.2, "hydrogen_bonds_accepted": 0, "angle_from_the_leaving_atom": 110}, {"atoms": "Si2–N5", "group": "NH(Si)", "length_ang": 1.71, "bond_order": 0.78, "charge": -1.19, "hydrogen_bonds_accepted": 0, "angle_from_the_leaving_atom": 111}]}, {"point": "saddle 1", "what": "Between the two ends of its descents, Si2–O14 forms and H36 moves from O14 to O13.", "unstable_mode_per_cm": "90i", "that_mode_mostly_changes": ["Si2–O14"], "free_energy_at_25_C_kJ_per_mol": {"ωB97M-V": 66.3, "PBE0-D3(BJ)": 67.2, "r²SCAN-D4": 60.6, "LC-ωPBE-D3(BJ)": 68.0, "ωB97M-V in C-PCM": 72.2}, "energy_without_thermal_terms_by_ωB97M-V_kJ_per_mol": -20.6, "centre": "Si2", "centre's_charge": 1.77, "centre's_neighbours": [{"atoms": "Si2–N7", "group": "NH₂(Si), which leaves", "length_ang": 1.909, "bond_order": 0.5, "charge": -0.94, "hydrogen_bonds_accepted": 0}, {"atoms": "Si2–O1", "group": "OH", "length_ang": 1.637, "bond_order": 0.76, "charge": -0.91, "hydrogen_bonds_accepted": 1, "angle_from_the_leaving_atom": 96}, {"atoms": "Si2–N3", "group": "NH(Si)", "length_ang": 1.714, "bond_order": 0.77, "charge": -1.19, "hydrogen_bonds_accepted": 0, "angle_from_the_leaving_atom": 96}, {"atoms": "Si2–N5", "group": "NH(Si)", "length_ang": 1.711, "bond_order": 0.82, "charge": -1.17, "hydrogen_bonds_accepted": 0, "angle_from_the_leaving_atom": 96}, {"atoms": "Si2–O14", "group": "OH₂", "length_ang": 2.261, "bond_order": 0.21, "charge": -0.72, "hydrogen_bonds_accepted": 0, "angle_from_the_leaving_atom": 178}]}, {"point": "intermediate 1", "what": "an adduct", "molecules": "Si₄H₁₅N₃O₂ + C₂H₄O₂ + 3 H₂O", "free_energy_at_25_C_kJ_per_mol": {"ωB97M-V": 32.6, "PBE0-D3(BJ)": 34.1, "r²SCAN-D4": 26.7, "LC-ωPBE-D3(BJ)": 35.0, "ωB97M-V in C-PCM": 36.2}, "energy_without_thermal_terms_by_ωB97M-V_kJ_per_mol": -52.8, "centre": "Si2", "centre's_charge": 1.75, "centre's_neighbours": [{"atoms": "Si2–N7", "group": "NH₂(Si), which leaves", "length_ang": 2.063, "bond_order": 0.39, "charge": -0.94, "hydrogen_bonds_accepted": 0}, {"atoms": "Si2–O1", "group": "OH", "length_ang": 1.683, "bond_order": 0.67, "charge": -0.88, "hydrogen_bonds_accepted": 1, "angle_from_the_leaving_atom": 84}, {"atoms": "Si2–N3", "group": "NH(Si)", "length_ang": 1.738, "bond_order": 0.76, "charge": -1.18, "hydrogen_bonds_accepted": 0, "angle_from_the_leaving_atom": 89}, {"atoms": "Si2–N5", "group": "NH(Si)", "length_ang": 1.737, "bond_order": 0.76, "charge": -1.18, "hydrogen_bonds_accepted": 0, "angle_from_the_leaving_atom": 89}, {"atoms": "Si2–O14", "group": "OH", "length_ang": 1.777, "bond_order": 0.53, "charge": -0.84, "hydrogen_bonds_accepted": 1, "angle_from_the_leaving_atom": 176}]}, {"point": "saddle 2", "what": "Between the two ends of its descents, Si2–N7 breaks.", "unstable_mode_per_cm": "116i", "that_mode_mostly_changes": ["Si2–N7"], "free_energy_at_25_C_kJ_per_mol": {"ωB97M-V": 30.8, "PBE0-D3(BJ)": 34.8, "r²SCAN-D4": 27.8, "LC-ωPBE-D3(BJ)": 35.3, "ωB97M-V in C-PCM": 32.0}, "energy_without_thermal_terms_by_ωB97M-V_kJ_per_mol": -45.0, "note": "By ωB97M-V, with the thermal terms, it lies under a neighbouring minimum, and so is no barrier from that side.", "centre": "Si2", "centre's_charge": 1.78, "centre's_neighbours": [{"atoms": "Si2–N7", "group": "NH₂(Si), which leaves", "length_ang": 2.46, "bond_order": 0.2, "charge": -0.98, "hydrogen_bonds_accepted": 0}, {"atoms": "Si2–O1", "group": "OH", "length_ang": 1.665, "bond_order": 0.69, "charge": -0.88, "hydrogen_bonds_accepted": 1, "angle_from_the_leaving_atom": 79}, {"atoms": "Si2–N3", "group": "NH(Si)", "length_ang": 1.723, "bond_order": 0.77, "charge": -1.18, "hydrogen_bonds_accepted": 0, "angle_from_the_leaving_atom": 83}, {"atoms": "Si2–N5", "group": "NH(Si)", "length_ang": 1.721, "bond_order": 0.78, "charge": -1.18, "hydrogen_bonds_accepted": 0, "angle_from_the_leaving_atom": 83}, {"atoms": "Si2–O14", "group": "OH", "length_ang": 1.709, "bond_order": 0.61, "charge": -0.87, "hydrogen_bonds_accepted": 1, "angle_from_the_leaving_atom": 176}]}, {"point": "the products' complex", "molecules": "Si₃H₁₀N₂O₂ + C₂H₃O₂⁻ + SiH₆N⁺ + 3 H₂O", "free_energy_at_25_C_kJ_per_mol": {"ωB97M-V": -1.8, "PBE0-D3(BJ)": -12.4, "r²SCAN-D4": -16.4, "LC-ωPBE-D3(BJ)": -1.8, "ωB97M-V in C-PCM": 1.8}, "energy_without_thermal_terms_by_ωB97M-V_kJ_per_mol": -82.7, "centre": "Si2", "centre's_charge": 1.84, "centre's_neighbours": [{"atoms": "Si2–N7", "group": "NH₃(Si), which leaves", "length_ang": 3.764, "bond_order": 0, "charge": -0.79, "hydrogen_bonds_accepted": 0}, {"atoms": "Si2–O1", "group": "OH", "length_ang": 1.638, "bond_order": 0.78, "charge": -0.93, "hydrogen_bonds_accepted": 0}, {"atoms": "Si2–N3", "group": "NH(Si)", "length_ang": 1.709, "bond_order": 0.78, "charge": -1.2, "hydrogen_bonds_accepted": 0}, {"atoms": "Si2–N5", "group": "NH(Si)", "length_ang": 1.739, "bond_order": 0.72, "charge": -1.19, "hydrogen_bonds_accepted": 1}, {"atoms": "Si2–O15", "group": "OH", "length_ang": 1.642, "bond_order": 0.74, "charge": -0.91, "hydrogen_bonds_accepted": 1}]}], "barrier": {"at_25_C_kJ_per_mol": {"ωB97M-V": 66.3, "PBE0-D3(BJ)": 67.2, "r²SCAN-D4": 60.6, "LC-ωPBE-D3(BJ)": 68.0, "ωB97M-V in C-PCM": 72.2}, "range_over_the_methods_kJ_per_mol": 11.6, "that_range_as_percent_of_ωB97M-V's_barrier": 18, "by_ωB97M-V_it_runs": "from the separate reactants to saddle 1", "its_parts_by_ωB97M-V_kJ_per_mol": {"energy_in_a_vacuum": 4.0, "the_continuum": -24.6, "zero_point_energy": 19.9, "thermal_enthalpy": -7.0, "minus_T_times_entropy": 74.1}, "the_same_rise_by_the_structures'_B3LYP-D4_kJ_per_mol": 68.3}, "rates": [{"celsius": 25, "barrier_by_ωB97M-V_kJ_per_mol": 66.3, "log10_of_the_rate_per_second_with_1_mol_per_L_of_etchant": {"ωB97M-V": 1.2, "PBE0-D3(BJ)": 1.0, "r²SCAN-D4": 2.2, "LC-ωPBE-D3(BJ)": 0.9, "ωB97M-V in C-PCM": 0.1}, "log10_of_the_dilute_rate_constant_from_the_separate_reactants_by_ωB97M-V_L_per_mol_s": 1.2}, {"celsius": 80, "barrier_by_ωB97M-V_kJ_per_mol": 79.6, "log10_of_the_rate_per_second_with_1_mol_per_L_of_etchant": {"ωB97M-V": 1.1, "PBE0-D3(BJ)": 1.0, "r²SCAN-D4": 1.9, "LC-ωPBE-D3(BJ)": 0.8, "ωB97M-V in C-PCM": 0.2}}], "another_path": {"mechanism": "associative: the centre takes a new group, and the bond breaks afterwards", "points": ["the reactants' complex", {"point": "saddle 3", "what": "Between the two ends of its descents, Si2–O14 forms.", "unstable_mode_per_cm": "87i", "that_mode_mostly_changes": ["Si2–O14"], "free_energy_at_25_C_kJ_per_mol": {"ωB97M-V": 68.4, "PBE0-D3(BJ)": 70.0, "r²SCAN-D4": 62.8, "LC-ωPBE-D3(BJ)": 70.9, "ωB97M-V in C-PCM": 74.4}, "energy_without_thermal_terms_by_ωB97M-V_kJ_per_mol": -20.5, "centre": "Si2", "centre's_charge": 1.77, "centre's_neighbours": [{"atoms": "Si2–N7", "group": "NH₂(Si), which leaves", "length_ang": 1.908, "bond_order": 0.5, "charge": -0.94, "hydrogen_bonds_accepted": 0}, {"atoms": "Si2–O1", "group": "OH", "length_ang": 1.637, "bond_order": 0.76, "charge": -0.91, "hydrogen_bonds_accepted": 1, "angle_from_the_leaving_atom": 96}, {"atoms": "Si2–N3", "group": "NH(Si)", "length_ang": 1.714, "bond_order": 0.77, "charge": -1.19, "hydrogen_bonds_accepted": 0, "angle_from_the_leaving_atom": 96}, {"atoms": "Si2–N5", "group": "NH(Si)", "length_ang": 1.71, "bond_order": 0.82, "charge": -1.17, "hydrogen_bonds_accepted": 0, "angle_from_the_leaving_atom": 96}, {"atoms": "Si2–O14", "group": "OH₂", "length_ang": 2.266, "bond_order": 0.21, "charge": -0.72, "hydrogen_bonds_accepted": 0, "angle_from_the_leaving_atom": 178}]}, {"point": "intermediate 2", "what": "an adduct", "molecules": "Si₄H₁₆N₃O₂⁺ + C₂H₃O₂⁻ + 3 H₂O", "free_energy_at_25_C_kJ_per_mol": {"ωB97M-V": 48.7, "PBE0-D3(BJ)": 43.9, "r²SCAN-D4": 39.5, "LC-ωPBE-D3(BJ)": 45.6, "ωB97M-V in C-PCM": 50.0}, "energy_without_thermal_terms_by_ωB97M-V_kJ_per_mol": -33.9, "centre": "Si2", "centre's_charge": 1.76, "centre's_neighbours": [{"atoms": "Si2–N7", "group": "NH₂(Si), which leaves", "length_ang": 2.034, "bond_order": 0.39, "charge": -0.93, "hydrogen_bonds_accepted": 0}, {"atoms": "Si2–O1", "group": "OH", "length_ang": 1.65, "bond_order": 0.77, "charge": -0.93, "hydrogen_bonds_accepted": 0, "angle_from_the_leaving_atom": 86}, {"atoms": "Si2–N3", "group": "NH(Si)", "length_ang": 1.727, "bond_order": 0.77, "charge": -1.18, "hydrogen_bonds_accepted": 0, "angle_from_the_leaving_atom": 90}, {"atoms": "Si2–N5", "group": "NH(Si)", "length_ang": 1.746, "bond_order": 0.7, "charge": -1.2, "hydrogen_bonds_accepted": 0, "angle_from_the_leaving_atom": 89}, {"atoms": "Si2–O14", "group": "OH₂", "length_ang": 1.851, "bond_order": 0.44, "charge": -0.73, "hydrogen_bonds_accepted": 0, "angle_from_the_leaving_atom": 178}]}, {"point": "saddle 4", "what": "Between the two ends of its descents, H36 moves from O14 to O12.", "unstable_mode_per_cm": "640i", "that_mode_mostly_changes": ["O12–H36", "O14–H36"], "free_energy_at_25_C_kJ_per_mol": {"ωB97M-V": 40.2, "PBE0-D3(BJ)": 37.7, "r²SCAN-D4": 29.1, "LC-ωPBE-D3(BJ)": 39.8, "ωB97M-V in C-PCM": 40.6}, "energy_without_thermal_terms_by_ωB97M-V_kJ_per_mol": -33.7, "note": "By ωB97M-V, with the thermal terms, it lies under a neighbouring minimum, and so is no barrier from that side.", "centre": "Si2", "centre's_charge": 1.76, "centre's_neighbours": [{"atoms": "Si2–N7", "group": "NH₂(Si), which leaves", "length_ang": 2.096, "bond_order": 0.36, "charge": -0.94, "hydrogen_bonds_accepted": 0}, {"atoms": "Si2–O1", "group": "OH", "length_ang": 1.66, "bond_order": 0.73, "charge": -0.93, "hydrogen_bonds_accepted": 0, "angle_from_the_leaving_atom": 84}, {"atoms": "Si2–N3", "group": "NH(Si)", "length_ang": 1.733, "bond_order": 0.77, "charge": -1.18, "hydrogen_bonds_accepted": 0, "angle_from_the_leaving_atom": 88}, {"atoms": "Si2–N5", "group": "NH(Si)", "length_ang": 1.741, "bond_order": 0.72, "charge": -1.19, "hydrogen_bonds_accepted": 0, "angle_from_the_leaving_atom": 88}, {"atoms": "Si2–O14", "group": "OH₂", "length_ang": 1.791, "bond_order": 0.5, "charge": -0.78, "hydrogen_bonds_accepted": 0, "angle_from_the_leaving_atom": 177}], "other_changing_bonds": [{"atoms": "O12–H36", "length_ang": 1.213, "bond_order": 0.41}, {"atoms": "O14–H36", "length_ang": 1.195, "bond_order": 0.42}]}, "intermediate 1", "saddle 2", "the products' complex"], "barrier_at_25_C_kJ_per_mol": {"ωB97M-V": 68.4, "PBE0-D3(BJ)": 70.0, "r²SCAN-D4": 62.8, "LC-ωPBE-D3(BJ)": 70.9, "ωB97M-V in C-PCM": 74.4}}, "net_reaction": {"about": "That bond's reaction with the neutral reagent, between separate molecules in the continuum with no explicit water, each at 1 mol/L but for water, which is pure. Against eight measured equilibria, ωB97M-V's net reactions are 28 kJ/mol (109%) too favourable for the four in which HF replaces a borate's OH, and 6 (47%) off on average for the rest.", "smiles": "O + O[Si](N[SiH3])(N[SiH3])N[SiH3] >> N[SiH3] + O[Si](O)(N[SiH3])N[SiH3]", "free_energy_at_25_C_kJ_per_mol": {"ωB97M-V": -36.5, "PBE0-D3(BJ)": -31.5, "r²SCAN-D4": -39.7, "LC-ωPBE-D3(BJ)": -28.9, "CCSD(T)": -36.4, "ωB97M-V in C-PCM": -41.7}, "energy_without_thermal_terms_by_ωB97M-V_kJ_per_mol": -18.3}, "other_saddles_or_held_points": {"about": "These are the structures' own B3LYP-D4 energies, with no thermal terms, above the reactants' complex. None is on the paths above.", "list": [{"between": ["the reactants' complex", "an adduct"], "is_a_saddle": true, "energy_kJ_per_mol": 52.9, "changing_bonds_ang": ["Si–O 2.42"]}]}, "starts_in_the_search": 9030, "series": ["Si(OH)–NHSiH₃, with NHSiH₃ or OSiH₃ on the centre, in which what changes is the number of OSiH₃ groups on the centre", "Si(OH)–NHSiH₃, with OH or NHSiH₃ on the centre, in which what changes is the number of NHSiH₃ groups on the centre", "Si(NHSiH₃)₂(OH)–NHSiH₃ with each etchant"], "structures_ang": {"the separate cluster": ["O -1.642 1.956 1.097", "Si -0.668 0.777 0.466", "N 0.678 0.468 1.483", "Si 1.317 -1.089 1.892", "N -0.124 1.355 -1.051", "Si 1.510 1.366 -1.620", "N -1.495 -0.709 0.227", "Si -1.572 -1.609 -1.249", "H -2.091 1.777 1.937", "H 1.152 1.270 1.901", "H 2.598 -0.873 2.610", "H 1.571 -1.911 0.683", "H 0.411 -1.870 2.775", "H -0.816 1.770 -1.677", "H 2.138 0.027 -1.495", "H 1.485 1.760 -3.050", "H 2.373 2.328 -0.883", "H -2.014 -1.101 1.014", "H -2.256 -2.893 -0.956", "H -2.333 -0.905 -2.315", "H -0.219 -1.894 -1.790"], "the reactants' complex": ["O -1.274 0.908 -0.796", "Si -0.212 1.057 0.467", "N -0.068 2.708 0.927", "Si -0.060 3.314 2.546", "N 1.348 0.488 0.059", "Si 2.813 1.400 0.055", "N -0.877 0.153 1.763", "Si -2.530 0.033 2.253", "O 0.536 -1.954 -2.855", "C 0.702 -3.605 1.932", "C 0.294 -3.033 0.607", "O -1.009 -3.026 0.409", "O 1.101 -2.582 -0.206", "O -0.408 2.172 -2.976", "O -1.923 -1.580 -1.589", "O 1.602 0.448 -3.552", "H -1.024 1.392 -1.634", "H -0.019 3.409 0.187", "H 0.361 4.737 2.502", "H -1.394 3.244 3.202", "H 0.886 2.551 3.399", "H 1.424 -0.492 -0.221", "H 3.169 1.920 1.402", "H 2.757 2.571 -0.859", "H 3.901 0.499 -0.403", "H -0.222 -0.465 2.243", "H -3.239 1.253 1.798", "H -3.232 -1.147 1.680", "H -2.615 -0.073 3.732", "H 0.821 -2.188 -1.943", "H -0.425 -1.820 -2.731", "H 0.077 -4.470 2.196", "H 0.537 -2.827 2.696", "H 1.764 -3.877 1.924", "H -1.294 -2.507 -0.412", "H 0.326 1.568 -3.266", "H -1.026 2.203 -3.722", "H -2.879 -1.679 -1.712", "H -1.773 -0.640 -1.300", "H 1.849 0.381 -4.486", "H 1.236 -0.445 -3.314"], "saddle 1": ["O 0.833 -0.266 -0.537", "Si 0.369 -0.552 1.006", "N 1.665 -0.764 2.108", "Si 3.185 0.057 2.204", "N -1.208 -0.124 1.513", "Si -1.932 1.380 1.977", "N -0.005 -2.407 0.757", "Si 1.434 -3.487 0.514", "O -1.632 -2.496 -1.595", "C -1.248 3.718 -2.445", "C -0.366 2.808 -1.617", "O -0.458 1.555 -1.827", "O 0.397 3.308 -0.745", "O 0.818 1.653 1.230", "O 0.800 -1.833 -2.811", "O -2.728 0.051 -1.901", "H 0.382 0.507 -1.015", "H 1.499 -1.440 2.855", "H 3.662 0.413 0.848", "H 3.154 1.295 3.028", "H 4.155 -0.873 2.838", "H -1.880 -0.893 1.509", "H -1.264 2.014 3.141", "H -2.008 2.377 0.883", "H -3.324 1.042 2.377", "H -0.657 -2.485 -0.063", "H 1.929 -3.856 1.853", "H 0.949 -4.676 -0.218", "H 2.440 -2.754 -0.273", "H -0.832 -2.409 -2.158", "H -2.065 -1.612 -1.667", "H -2.285 3.611 -2.084", "H -0.947 4.770 -2.350", "H -1.233 3.411 -3.501", "H -0.545 -2.766 1.557", "H 0.716 2.310 0.471", "H 0.937 2.153 2.050", "H 1.559 -2.433 -2.873", "H 0.951 -1.301 -1.996", "H -1.950 0.663 -1.896", "H -3.269 0.328 -1.147"], "intermediate 1": ["O 0.372 -0.562 -0.482", "Si -0.056 -0.448 1.141", "N 1.186 -0.584 2.349", "Si 2.349 0.621 2.771", "N -1.747 -0.452 1.537", "Si -2.866 0.836 1.275", "N -0.121 -2.508 1.044", "Si 1.206 -3.290 0.126", "O -2.628 -3.205 -0.422", "C 2.104 3.773 -2.400", "C 1.459 2.718 -1.552", "O 1.139 1.605 -1.984", "O 1.253 3.071 -0.305", "O 0.035 1.326 1.097", "O -1.505 -1.434 -2.220", "O -1.492 1.218 -3.215", "H 0.638 0.268 -0.941", "H 1.365 -1.491 2.774", "H 3.111 1.133 1.602", "H 1.753 1.801 3.454", "H 3.312 -0.011 3.711", "H -2.190 -1.342 1.759", "H -2.643 1.998 2.177", "H -2.847 1.358 -0.117", "H -4.225 0.300 1.550", "H -1.019 -2.773 0.598", "H 1.359 -4.671 0.646", "H 0.819 -3.340 -1.296", "H 2.466 -2.552 0.333", "H -2.335 -2.566 -1.114", "H -3.363 -2.763 0.028", "H 1.447 4.656 -2.437", "H 3.051 4.088 -1.937", "H 2.284 3.398 -3.414", "H -0.183 -2.890 1.995", "H 0.779 2.330 0.231", "H -0.198 1.781 1.919", "H -1.070 -1.971 -2.901", "H -0.778 -1.167 -1.597", "H -0.614 1.452 -2.860", "H -1.608 0.288 -2.924"], "saddle 2": ["O -0.234 -0.882 -0.715", "Si 0.247 -0.157 0.705", "N 1.907 -0.289 1.149", "Si 3.202 0.654 0.499", "N -0.965 -0.014 1.918", "Si -2.272 1.117 1.917", "N 0.190 -2.524 1.372", "Si 0.802 -3.563 0.092", "O -2.793 -1.790 -0.801", "C 0.568 2.228 -4.578", "C 0.392 1.603 -3.226", "O 0.489 2.451 -2.225", "O 0.176 0.400 -3.062", "O 0.252 1.448 0.120", "O -2.856 -3.030 1.652", "O 0.831 3.515 1.790", "H -0.076 -0.364 -1.544", "H 2.205 -1.097 1.688", "H 3.239 2.045 1.021", "H 4.471 -0.015 0.884", "H 3.147 0.748 -0.984", "H -1.075 -0.779 2.579", "H -1.864 2.489 2.319", "H -2.921 1.230 0.585", "H -3.278 0.632 2.896", "H -0.803 -2.717 1.562", "H 1.245 -4.874 0.644", "H -0.283 -3.814 -0.880", "H 1.972 -2.942 -0.565", "H -1.866 -1.440 -0.795", "H -3.355 -1.001 -0.819", "H 0.456 1.478 -5.369", "H -0.175 3.030 -4.710", "H 1.565 2.692 -4.636", "H 0.683 -2.637 2.262", "H 0.380 1.996 -1.311", "H 0.470 2.174 0.755", "H -3.145 -2.375 2.305", "H -2.898 -2.555 0.786", "H 1.724 3.416 2.157", "H 0.244 3.511 2.562"], "the products' complex": ["O -2.247 1.835 0.767", "Si -1.977 0.222 0.859", "N -3.415 -0.660 1.132", "Si -4.244 -1.720 0.040", "N -0.825 -0.039 2.135", "Si -0.563 -1.581 2.907", "N 1.782 0.303 0.676", "Si 3.063 1.426 1.293", "O 0.304 -2.420 -1.510", "C 1.713 1.843 -3.603", "C 1.091 0.710 -2.816", "O 0.490 1.028 -1.727", "O 1.184 -0.471 -3.224", "O 2.377 -2.384 0.236", "O -1.419 -0.383 -0.561", "O -0.274 3.248 -0.429", "H -1.523 2.405 0.390", "H -3.824 -0.590 2.064", "H -5.501 -2.149 0.700", "H -4.574 -1.044 -1.241", "H -3.447 -2.930 -0.292", "H -0.699 0.768 2.752", "H 0.799 -1.607 3.497", "H -0.674 -2.628 1.865", "H -1.543 -1.868 3.986", "H 1.415 0.584 -0.263", "H 2.442 2.763 1.358", "H 4.169 1.367 0.318", "H 3.455 0.923 2.623", "H 0.440 3.533 0.161", "H 0.619 -1.735 -2.157", "H 2.180 1.487 -4.531", "H 0.943 2.594 -3.837", "H 2.471 2.341 -2.977", "H 2.101 -0.698 0.574", "H 1.608 -2.495 -0.385", "H 2.172 -2.943 1.001", "H -0.712 0.127 -1.053", "H -0.408 -1.950 -1.031", "H 0.117 2.521 -0.981", "H 0.932 0.266 1.285"], "saddle 3": ["O 0.827 -0.263 -0.539", "Si 0.419 -0.531 1.023", "N 1.754 -0.715 2.083", "Si 3.265 0.128 2.125", "N -1.143 -0.104 1.574", "Si -1.864 1.403 2.036", "N 0.050 -2.392 0.818", "Si 1.481 -3.470 0.534", "O -1.667 -2.524 -1.460", "C -1.389 3.670 -2.401", "C -0.453 2.780 -1.613", "O -0.542 1.523 -1.800", "O 0.349 3.300 -0.789", "O 0.868 1.684 1.199", "O 0.714 -1.869 -2.785", "O -2.797 0.012 -1.620", "H 0.347 0.495 -1.011", "H 1.622 -1.389 2.838", "H 3.699 0.473 0.753", "H 3.243 1.373 2.937", "H 4.264 -0.783 2.741", "H -1.809 -0.876 1.601", "H -1.164 2.057 3.169", "H -1.977 2.384 0.931", "H -3.241 1.062 2.483", "H -0.635 -2.487 0.026", "H 2.031 -3.817 1.858", "H 0.972 -4.672 -0.159", "H 2.452 -2.746 -0.302", "H -0.893 -2.436 -2.058", "H -2.109 -1.643 -1.514", "H -2.391 3.598 -1.945", "H -1.067 4.720 -2.375", "H -1.472 3.321 -3.440", "H -0.456 -2.740 1.644", "H 0.728 2.326 0.434", "H 0.992 2.200 2.008", "H 1.465 -2.476 -2.859", "H 0.895 -1.323 -1.985", "H -3.343 0.126 -2.412", "H -2.028 0.621 -1.748"], "intermediate 2": ["O 0.175 -1.770 -1.421", "Si 0.977 -1.249 -0.077", "N 0.566 -1.772 1.517", "Si -0.450 -0.967 2.665", "N 2.393 -0.247 -0.268", "Si 3.604 0.031 0.931", "N 2.137 -2.901 -0.324", "Si 3.326 -2.767 -1.672", "O -1.577 3.870 1.536", "C -3.985 0.649 -2.561", "C -2.693 0.165 -1.941", "O -2.475 0.497 -0.723", "O -1.885 -0.521 -2.612", "O -0.130 0.222 0.111", "O -3.718 2.412 0.678", "O 0.687 2.598 0.768", "H -0.567 -1.235 -1.811", "H 0.942 -2.658 1.849", "H -0.431 -1.805 3.894", "H -1.864 -0.839 2.228", "H 0.035 0.387 3.030", "H 1.511 -3.702 -0.467", "H 3.968 -1.269 1.548", "H 4.803 0.634 0.297", "H 3.170 0.942 2.028", "H 2.644 -3.112 0.544", "H 4.575 -2.210 -1.122", "H 2.773 -1.944 -2.760", "H 3.572 -4.145 -2.163", "H -1.645 4.756 1.150", "H -2.373 3.379 1.204", "H -4.126 0.239 -3.569", "H -3.965 1.750 -2.614", "H -4.833 0.369 -1.919", "H 1.258 2.543 1.549", "H -1.110 0.297 -0.239", "H 0.222 1.137 0.364", "H -4.313 2.906 0.095", "H -3.329 1.695 0.108", "H 2.257 0.546 -0.898", "H -0.125 3.089 1.066"], "saddle 4": ["O 0.235 -1.968 -0.971", "Si 1.118 -1.139 0.165", "N 0.707 -1.308 1.841", "Si -0.622 -0.580 2.675", "N 2.602 -0.369 -0.319", "Si 2.818 0.789 -1.579", "N 2.195 -2.932 0.310", "Si 3.208 -3.342 -1.114", "O -1.376 3.711 2.128", "C -3.955 0.357 -2.217", "C -2.555 0.029 -1.768", "O -2.083 0.772 -0.815", "O -1.903 -0.900 -2.276", "O 0.157 0.359 -0.039", "O -3.424 2.264 1.037", "O 0.907 2.629 1.120", "H -0.501 -1.501 -1.435", "H 1.159 -2.048 2.374", "H -0.730 -1.263 3.990", "H -1.914 -0.746 1.961", "H -0.446 0.871 2.929", "H 1.494 -3.661 0.482", "H 1.887 0.513 -2.702", "H 2.598 2.202 -1.166", "H 4.216 0.685 -2.070", "H 2.781 -2.918 1.153", "H 4.539 -2.741 -0.887", "H 2.589 -2.829 -2.348", "H 3.328 -4.818 -1.185", "H -1.531 4.635 1.882", "H -2.139 3.208 1.742", "H -4.013 1.418 -2.503", "H -4.646 0.208 -1.373", "H -4.259 -0.277 -3.058", "H 0.091 3.072 1.471", "H -0.954 0.519 -0.449", "H 0.472 1.201 0.397", "H -3.004 1.701 0.343", "H -3.785 1.638 1.682", "H 3.464 -0.681 0.127", "H 1.273 3.240 0.463"]}, "run_times": ["search by a learned potential (OrbMol-v2) plus a model of solvation (41 atoms): 898 s on 32 vCPUs (AMD EPYC).", "convergence of saddles, with the descents to their ends, by B3LYP-D4 in C-PCM water, in PySCF, 5 runs (41 atoms): 1,204 to 3,026 s each on 16 vCPUs (AMD EPYC, Intel Xeon).", "relaxation of the lowest candidates by B3LYP-D4 in C-PCM water, in PySCF, 4 runs (41 atoms): 830 to 1,455 s each on 16 vCPUs (AMD EPYC, Intel Xeon).", "vibrations by B3LYP-D4 in C-PCM water, in PySCF, 18 runs (41 atoms): 971 to 1,585 s each on 32 vCPUs (AMD EPYC, Intel Xeon).", "def2-TZVPD single points in PySCF, in four functionals in SMD water, and in ωB97M-V also in C-PCM and a vacuum, 11 runs (41 atoms): 694 to 1,073 s each on 16 vCPUs (AMD EPYC, Intel Xeon).", "search by a learned potential (OrbMol-v2) plus a model of solvation, 3 runs (17 to 21 atoms): 182 to 767 s each on 16 vCPUs (AMD EPYC, Intel Xeon).", "relaxation of the lowest candidates by B3LYP-D4 in C-PCM water, in PySCF, 2 runs (17 to 21 atoms): 159 to 268 s each on 8 vCPUs (AMD EPYC, Intel Xeon).", "vibrations by B3LYP-D4 in C-PCM water, in PySCF, 3 runs (17 to 21 atoms): 153 to 590 s each on 16 vCPUs (AMD EPYC).", "relaxation of the lowest candidates by B3LYP-D4 in C-PCM water, in PySCF, 3 runs (3 to 20 atoms): 17 to 275 s each on 4 vCPUs (AMD EPYC, Intel Xeon).", "search by a learned potential (OrbMol-v2) plus a model of solvation, 2 runs (3 to 7 atoms): 10 to 22 s each on 4 vCPUs (AMD EPYC).", "vibrations by B3LYP-D4 in C-PCM water, in PySCF, 2 runs (3 to 7 atoms): 7 to 32 s each on 4 vCPUs (AMD EPYC).", "def2-TZVPD single points in PySCF, in four functionals in SMD water, and in ωB97M-V also in C-PCM and a vacuum, 5 runs (3 to 21 atoms): 18 to 510 s each on 4 vCPUs (AMD EPYC)."]}